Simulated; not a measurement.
{"formula": "IrTe2Cl", "space_group": "R3m", "property": "refractive index and optical absorption", "method": {"name": "r²SCAN with spin–orbit coupling, by independent particles, with the shift that would give HSE06's gap without the coupling, and without excitons, local fields or phonons", "program": "dft", "known_error": "In our tests it missed 15 measured gaps of compounds of Tl, Pb or Bi by 0.4 eV on average, mostly too low, and eight refractive indices were 4% too high."}, "notes": ["Each transition is smeared by 0.1 eV, which limits how well an onset is placed.", "Local fields would lower the index and the absorption most for light polarised perpendicular to its layers. In our tests on four layered semiconductors, that index less the one within the layers was 0.2 to 0.6 too high, so a large birefringence may be half the real one, and a small one many times too small or of the wrong sign.", "The onsets share the error of HSE06's gap. We have no test on such crystals, and in our tests on nine compounds of Pd, Pt or Ir without moments, none an oxide, fluoride or chloride, HSE06 missed the measured gap by 0.3 eV on average, either way.", "The remaining notes are on the crystal's structure and ground state.", "Without spin–orbit coupling, a narrow gap in r²SCAN+rVV10 of a compound of Sb, Te, Hg or Tl can be too wide as well as too narrow.", "With spin–orbit coupling a gap in r²SCAN+rVV10 is usually too narrow, so it needn't be nearer the real one than the gap without."], "caution": "The crystal's structure or ground state is in some doubt; see the notes after the results.", "structure": {"cell": {"a": 4.051, "c": 23.556}, "sites": [["Ir", "3a", 0, 0, 0], ["Te", "3a", 0, 0, 0.2722], ["Te", "3a", 0, 0, 0.7119], ["Cl", "3a", 0, 0, 0.8139]], "relaxed_in": "r²SCAN+rVV10", "starting_structure": "a calculated one from the Alexandria database"}, "values": {"refractive_index_at_long_wavelengths": 3.25, "electronic_permittivity": 10.5, "refractive_index_at_589_nm": 4.23, "refractive_index_at_589_nm_by_polarisation": {"across c": 4.56, "along c": 3.47}, "birefringence_at_long_wavelengths": 0.393, "birefringence_at_589_nm": 1.088, "abbe_number": null, "onset_of_direct_absorption_at_1_per_μm_eV": 1.44, "onset_above_band_gap_eV": 0.84, "onset_of_direct_absorption_at_10_per_μm_eV": 1.87, "direct_absorption_at_589_nm_per_μm": 24, "efficiency_of_an_ideal_solar_cell_0.5_μm_thick_by_direct_absorption_percent": 9.0}, "ground_state": {"method": "r²SCAN+rVV10", "program": "dft", "energy_above_hull_meV_per_atom": 150, "magnetic_order": "none"}, "notes_on_the_results": {"notes": ["Every transition is moved up by 0.34 eV, which without the coupling would make the least direct gap 1.68 eV, as in HSE06. The coupling narrows r²SCAN's least direct gap by 0.38 eV, to 0.96 eV, which the shift makes 1.30 eV. It narrows r²SCAN's band gap by 0.46 eV, and the same change turns the 1.06 eV in HSE06 into 0.60 eV.", "Some polarisation reaches 1 per μm at 1.39 eV, and at 1.62 eV all of them do, a spread of 0.23 eV. By axis, it is first reached at 1.39 eV across c and 1.62 eV along c.", "Up to 8 eV, the mean ε₂, smoothed by 0.1 eV, has peaks of 14 at 2.7 eV and 7.2 at 7.0 eV.", "Light of 589 nm lies above the direct gap, so the index there is the real part of a complex one, which we haven't tested and which can change fast with the wavelength. The mean index doesn't rise from 656 nm to 486, where it is 4.21 and 3.87, so it has no Abbe number.", "Sunlight (AM1.5G) offers 62.4 mA/cm² above the band gap of 0.60 eV, of which a film 500 nm thick on a mirror, with no reflection at its front, absorbs 31.6 by direct transitions. With only the radiative loss of a perfect absorber with that gap, a film's efficiency would be 9.0%. With so indirect a gap a real film also absorbs with a phonon's help, as silicon does, and could be far more efficient.", "Without the coupling, by the same functional and shift, absorption would reach 1 per μm at 1.75 eV, which is 0.69 eV above its band gap of 1.06 eV; the spread between polarisations would be 0.17 eV; at 589 nm the absorption would be 16 per μm and the index 4.64; a film's efficiency would be 14.6%.", "The remaining notes are on the crystal's structure and ground state.", "The crystal's relaxation moved far from the starting structure.", "The crystal's relaxation began in space group Cm with 4 atoms in the primitive cell, and ended within 0.03 Å of the higher symmetry of space group R3m.", "The crystal lies 150 meV per atom above another structure of this formula, one from our own calculations in space group Pca2_1."]}, "run_times": {"this_property": ["r²SCAN single point, 2 runs (4 atoms): 6 s (100 k-points) and 14 s (324 k-points) on 4 vCPUs (Intel Xeon).", "r²SCAN single point with band energies, 2 runs (4 atoms, 200 k-points): 13 s (bands at 28 k-points) and 33 s (bands at 309 k-points) on 4 vCPUs (Intel Xeon).", "HSE06 single point with band energies (4 atoms, 144 k-points, bands at 9 k-points): 27 s on 16 vCPUs (Intel Xeon).", "HSE06 single point (4 atoms, 144 k-points): 16 s on 16 vCPUs (Intel Xeon).", "r²SCAN+SOC single point with band energies (4 atoms, 144 k-points, with a search for the band edges over many further k-points): 12 s on 16 vCPUs (Intel Xeon).", "r²SCAN+SOC single point with independent-particle optics (4 atoms, 256 k-points, 6,912-point k-mesh for the optics, 108 bands): 7.3 min on 16 vCPUs (Intel Xeon).", "r²SCAN single point with independent-particle optics (4 atoms, 256 k-points, 6,912-point k-mesh for the optics, 54 bands): 75 s on 16 vCPUs (Intel Xeon).", "r²SCAN single point with independent-particle optics (4 atoms, 288 k-points, 54 bands, k·p interpolation between the k-points): 56 s on 4 vCPUs (Intel Xeon).", "Together these used 2.7 vCPU-hours."]}}